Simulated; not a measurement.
{"formula": "W3Mo4", "space_group": "I4/mmm", "property": "electric field gradients and quadrupole couplings", "method": {"name": "r²SCAN", "program": "dft", "known_error": "In our tests on 74 crystals, 83 quadrupole couplings of various elements lay typically 10% from the measured ones, and within 25% four times in five, though small ones can be far off."}, "notes": ["The gradients are for atoms at rest. Vzz is the tensor's principal value of largest size. A coupling is the size of eQVzz/h, for the isotope's tabulated quadrupole moment Q (Stone, IAEA, INDC(NDS)-0833, 2021). A site's number counts its element's sites in the structure's order.", "Spin–orbit coupling is left out, which can move the gradients at and beside W. In our tests it moved some heavy elements' by next to nothing, and Bi's in Bi₂Se₃ by over half.", "We haven't compared a gradient at W1 and W2 with measurement, so the known error doesn't cover it."], "caution": "Some of these results are doubtful; see the notes after them.", "structure": {"cell": {"a": 3.159, "c": 22.124}, "sites": [["W", "2a", 0, 0, 0], ["W", "4e", 0, 0, 0.2859], ["Mo", "4e", 0, 0, 0.1426], ["Mo", "4e", 0, 0, 0.4286]], "relaxed_in": "r²SCAN", "starting_structure": "a calculated one from the Alexandria database"}, "values": {"sites": {"W1": {"Vzz_1e21_V_per_m2": -2.59, "asymmetry": 0.0}, "W2": {"Vzz_1e21_V_per_m2": -1.43, "asymmetry": 0.0}, "Mo1": {"Vzz_1e21_V_per_m2": 0.96, "asymmetry": 0.0, "Vzz_axis": "along c", "isotope": "95Mo", "quadrupole_coupling_size_MHz": 0.509, "highest_NQR_line_MHz": 0.153}, "Mo2": {"Vzz_1e21_V_per_m2": 0.31, "asymmetry": 0.0, "Vzz_axis": "along c", "isotope": "95Mo", "quadrupole_coupling_size_MHz": 0.164, "highest_NQR_line_MHz": 0.049}}}, "ground_state": {"method": "r²SCAN", "program": "dft", "energy_above_hull_meV_per_atom": 6, "magnetic_order": "none"}, "notes_on_the_results": {"notes": ["By Löwdin's projections, Mo1's d orbitals hold 5.27 electrons, and dxy + dx²−y² − (dxz + dyz)/2 − dz² is +0.03, with z along the axis of Vzz; Mo2's d orbitals hold 5.27 electrons, and dxy + dx²−y² − (dxz + dyz)/2 − dz² is +0.01, with z along the axis of Vzz. These counts move charge from anions to cations, so they compare only between sites with like neighbours, and to about 0.03 electron. A positive imbalance makes Vzz more positive, but uneven p orbitals, which aren't counted, often outweigh it.", "At W1 and W2, a coarser mesh of k-points may change the gradient by up to a quarter, or by 0.04 × 10²¹ V/m² where it is small."]}, "run_times": {"this_property": ["r²SCAN single point with electric field gradients (7 atoms, 3,888 k-points): 12 s on 16 vCPUs (AMD EPYC).", "r²SCAN single point with electric field gradients (7 atoms, 1,600 k-points): 15 s on 4 vCPUs (AMD EPYC).", "r²SCAN single point (7 atoms, 1,024 k-points): 19 s on 4 vCPUs (AMD EPYC).", "Together these used 5.5 vCPU-minutes."]}}